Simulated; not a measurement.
{"formula": "In3AlAs4", "space_group": "P-43m", "property": "a dopant's or impurity's charge states, levels and formation energy", "of": {"defect": "Sb on As's site"}, "series": ["Guests on As's site in In3AlAs4 (P-43m)", "Sb on As's site in different crystals"], "results": {"r²SCAN+rVV10": {"method": {"name": "r²SCAN+rVV10 supercell at one k-point, searched from several starting structures in PBEsol, corrected for its size, and set against HSE06's band edges, with the energies of the states that are stable or nearly so from a larger supercell of 96 atoms at four k-points", "program": "VASP 6.6.1 for the supercells and the alignment of the band edges, and our DFT code for the host's permittivities, gap in HSE06 and competing phases, with our own scripts for the search, the relaxations and the size correction", "known_error": "As it's run here, against 16 measured levels of s and p elements on a site (12 in Si or Ge), this method was 0.09 eV off on average, or 7% of the gap (34% at worst), where guessing mid-gap is 31% off. That passed our mark. It gave no value for 2 more. The tests of the method as it's run here weren't blind: the calculation, and our rules for which values count, were refined after results on those cases had been seen, though nothing was fitted to them. Formation energies were checked only for 8 interstitial 3d metals in Si, and were 0.43 eV (16%) from measured ones on average, and mostly too low.", "formation_energies": "They are VASP's, all lowered by 0.02 eV, which is our DFT code's difference from it on single points at a charge of 0, each with its own elements. That is because VASP's PAW files here are lighter."}, "values": {"host_band_gap_in_HSE06_eV": 1.04, "stable_charges": [0], "transition_levels": [], "formation_energy_with_fermi_level_at_valence_band_top_eV": {"0": 0.28}, "formation_energy_with_fermi_level_in_mid_gap_eV": 0.28, "growth_for_these_energies": {"favours_the_defect": "most", "chemical_potentials_from_elements_at_0_K_eV": {"Sb": 0.0, "As": -0.32}, "in_equilibrium_with": ["the phases into which the crystal would decompose, in its place", "solid InSb from the Materials Project", "solid InAs from the Materials Project"]}}, "bader_charges": {"method": "Bader's partition of r²SCAN+rVV10's density in our DFT code, on VASP's structures and spins, in units of e. They are usually much smaller than formal charges.", "by_the_cell's_charge": {"0": {"guest": -0.88, "atom_that_it_replaces": -1.15, "nearest_neighbours": [{"element": "In", "count": 3, "mean_charge": 0.76, "in_the_perfect_crystal": 0.84}, {"element": "Al", "count": 1, "mean_charge": 2.04, "in_the_perfect_crystal": 2.08}]}}}, "second_code": {"method": "Our DFT code repeated the stable states in r²SCAN+rVV10 as single points on VASP's structures and spins, with its own PAW files and its own energies of the elements. It then searched each for a lower electronic state, with the spin free and the atoms held. The structures, the band edges, any change in a larger supercell and any hydrogen-like estimate are taken from the first calculation, so those aren't checked.", "formation_energy_from_the_elements_in_mid_gap": {"VASP_eV": 0.61, "dft_eV": 0.6, "difference_as_percent": -2.6}, "search_by_charge": {"0": "It found no state more than 0.05 eV lower."}}}, "HSE06": {"method": {"name": "HSE06 supercell at one k-point, with the atoms relaxed from where r²SCAN+rVV10 left them after a search in PBEsol, and corrected for its size, with r²SCAN+rVV10's changes of energy in a larger supercell of 96 atoms at four k-points", "program": "Our DFT code, after the semilocal runs in VASP 6.6.1, with our own scripts for the search, the relaxations and the size correction", "known_error": "As it's run here, against 18 measured levels of s and p elements on a site (13 in Si or Ge), this method was 0.08 eV off on average, or 9% of the gap (36% at worst), and mostly too high, where guessing mid-gap is 32% off. That passed our mark. The tests of the method as it's run here weren't blind: the calculation, and our rules for which values count, were refined after results on those cases had been seen, though nothing was fitted to them."}, "values": {"host_band_gap_eV": 1.04, "stable_charges": [0], "transition_levels": []}}, "DD-RSH-CAM": {"method": {"name": "DD-RSH-CAM supercell at one k-point, with the atoms relaxed from where r²SCAN+rVV10 left them after a search in PBEsol, and corrected for its size, with r²SCAN+rVV10's changes of energy in a larger supercell of 96 atoms at four k-points", "program": "Our DFT code, after the semilocal runs in VASP 6.6.1, with our own scripts for the search, the relaxations and the size correction", "known_error": "As it's run here, against 16 measured levels of s and p elements on a site (13 in Si or Ge), this method was 0.10 eV off on average, or 10% of the gap (42% at worst), and mostly too high, where guessing mid-gap is 31% off. That passed our mark. It gave no value for 2 more. The tests of the method as it's run here weren't blind: the calculation, and our rules for which values count, were refined after results on those cases had been seen, though nothing was fitted to them."}, "values": {"host_band_gap_eV": 1.15, "stable_charges": [0], "transition_levels": []}}}, "agreement": "The functionals r²SCAN+rVV10, HSE06 and DD-RSH-CAM agree that this defect stays neutral, with no donor or acceptor level. These results aren't independent: the hybrids start from r²SCAN+rVV10's structures and spins, or from each other's, and try no other charge, and r²SCAN+rVV10 takes HSE06's band edges.", "formation_energy_from_the_elements_in_mid_gap": {"about": "The guest comes from its element at 0 K, and any atom that it replaces returns to its own, so no compound limits their chemical potentials. The Fermi level is in the middle of HSE06's gap, and each method has its own lowest charge there. The elements have r²SCAN's structures and magnetic orders in each method, but for weak moments and moves worth under 0.05 eV, and any change that r²SCAN found in a larger supercell is added in each. Unless it's noted otherwise, the r²SCAN and rev-vdW-DF2 values are VASP's, shifted by our DFT code's difference from it on single points in r²SCAN. The HSE06 value comes from the same code and supercells as its levels, with no dispersion forces. The rev-vdW-DF2 value comes from single points in VASP on r²SCAN's structures and spins, at each charge within 0.5 eV of the lowest in r²SCAN. HSE06's and rev-vdW-DF2's formation energies haven't been checked against measurements.", "r²SCAN+rVV10": {"program": "VASP, shifted towards our DFT code", "charge": 0, "energy_eV": 0.6}, "HSE06": {"program": "our DFT code", "charge": 0, "energy_eV": 0.58, "by_charge_with_fermi_level_at_valence_band_top_eV": {"0": 0.58}}, "rev-vdW-DF2": {"program": "VASP, shifted towards our DFT code", "charge": 0, "energy_eV": 0.66}, "agreement": {"on_the_sign": "they agree", "spread_eV": 0.08, "spread_as_percent_of_the_mean_size": 13}}, "explaining_quantities": {"about": "These are for the first supercell, and the charges that came out stable, except those whose energy is only an estimate. Each functional relaxes from the last one's structure, and stops once it's predicted to gain under 8 meV more (16 in r²SCAN, after its first step), so distances may be a few hundredths of an Å off its own minimum, or still the last one's. One k-point can split bonds that should be equal, by as much as 6% for a soft centre in a narrow gap, and so a splitting of that size doesn't show a real distortion. A guest's move off its site may be false too. Orbitals are Kohn–Sham ones at the supercell's one k-point, which misses the band edges, and count from that functional's own valence-band top with no correction for the cell's charge, so they aren't transition levels. The nearest atoms needn't all be bonded.", "host_band_edges_on_r²SCAN+rVV10's_structure_with_the_mean_potentials_aligned": {"r²SCAN+rVV10": {"valence_band_top_eV": 0.0, "conduction_band_bottom_eV": 0.74}, "HSE06": {"valence_band_top_eV": -0.17, "conduction_band_bottom_eV": 0.87}}, "host_static_permittivity_in_r²SCAN_principal_values": [13.6, 13.6, 13.6], "r²SCAN+rVV10": {"moments_and_shares": "within VASP's atomic spheres", "nearest_atoms_of_the_replaced_atom_Å": {"Al": [2.48], "In": [2.62, 2.62, 2.62]}, "by_charge": {"0": {"no_atom_moved_in_this_functional": true, "nearest_atoms_Å": {"Al": [2.64], "In": [2.75, 2.75, 2.75]}, "guest_off_its_site_Å": 0.01, "largest_move_of_a_host_atom_Å": 0.16, "the_cell's_moment_μB": 0, "highest_filled_orbital": {"eV": -0.42, "percent_on_the_guest": 8}, "lowest_empty_orbital": {"eV": 2.07, "percent_on_the_guest": 0}}}}, "HSE06": {"moments_and_shares": "Hirshfeld's and Voronoi's, in our DFT code", "nearest_atoms_of_the_replaced_atom_Å": {"Al": [2.48], "In": [2.62, 2.62, 2.62]}, "by_charge": {"0": {"no_atom_moved_in_this_functional": true, "nearest_atoms_Å": {"Al": [2.64], "In": [2.75, 2.75, 2.75]}, "guest_off_its_site_Å": 0.01, "largest_move_of_a_host_atom_Å": 0.16, "the_cell's_moment_μB": 0, "highest_filled_orbital": {"eV": -0.47, "percent_on_the_guest": 9}, "lowest_empty_orbital": {"eV": 2.43, "percent_on_the_guest": 1}}}}, "DD-RSH-CAM": {"moments_and_shares": "Hirshfeld's and Voronoi's, in our DFT code", "nearest_atoms_of_the_replaced_atom_Å": {"Al": [2.48], "In": [2.62, 2.62, 2.62]}, "by_charge": {"0": {"no_atom_moved_in_this_functional": true, "nearest_atoms_Å": {"Al": [2.64], "In": [2.75, 2.75, 2.75]}, "guest_off_its_site_Å": 0.01, "largest_move_of_a_host_atom_Å": 0.16, "the_cell's_moment_μB": 0, "highest_filled_orbital": {"eV": -0.45, "percent_on_the_guest": 9}, "lowest_empty_orbital": {"eV": 2.46, "percent_on_the_guest": 1}}}}}, "structure": {"host": {"relaxed_in": "r²SCAN+rVV10", "relaxed_by": "our DFT code", "cell": {"a": 5.973}, "sites": [["In", "3c", 0, 0.5, 0.5], ["Al", "1a", 0, 0, 0], ["As", "4e", 0.2392, 0.2392, 0.2392]], "starting_structure": "an ordered model of a disordered alloy, made by putting other elements into a structure from the Materials Project or the Crystallography Open Database and relaxing it with the learned potential PET-OMat"}, "defect_in_r²SCAN+rVV10": {"supercell_vectors_Å": [[-5.973, -5.973, 5.973], [-5.973, 5.973, 5.973], [-5.973, 0.0, -11.945]], "the_16_nearest_atoms_from_the_guest_by_charge_Å": {"0": [["Al", -1.52, -1.52, -1.53], ["In", -1.49, 1.64, 1.62], ["In", 1.63, -1.5, 1.63], ["In", 1.63, 1.64, -1.5], ["As", -2.89, 0.0, -2.9], ["As", -2.9, -2.9, -0.01], ["As", 0.0, -2.9, -2.9], ["As", -2.88, 0.0, 3.11], ["As", 3.14, 0.0, -2.88], ["As", -0.01, -2.89, 3.13], ["As", 3.13, -2.89, 0.0], ["As", -2.89, 3.14, -0.01], ["As", 0.0, 3.14, -2.89], ["As", 3.14, 0.0, 3.14], ["As", 3.14, 3.14, 0.0], ["As", 0.01, 3.15, 3.14]]}}}, "notes": {"on all the methods": ["Charges from +2 to −2 were calculated, in a supercell of 48 atoms whose images lie 10.3 Å apart. There, at one mean-value k-point, away from Γ, VASP relaxed 24 defect structures with PBEsol, and then, with r²SCAN+rVV10, the best at each charge that the defect held. A relaxation stops, often at its first step in the second functional, once it is predicted to gain under 4 meV more in the first or 8 meV in the second (16 after its first step), and that gain is counted. One that runs out of steps may have up to 50 meV left. The size correction (after Kumagai and Oba) uses a static permittivity of 13.6. Of the structures in PBEsol, 4 began from random distortions, at a charge of 0. Where PBEsol left other forms near the best there, the lowest few were relaxed in r²SCAN+rVV10 too. That stage found no clearly lower state that is counted.", "At a charge of 0, it has 1 Al at 2.64 Å and 3 In at 2.75 Å, where As had 1 Al at 2.47 Å and 3 In at 2.63 Å.", "An electron that might trap itself beside it wasn't sought.", "Only the nearest neighbours are listed, so longer bonds may be left out.", "Every value leaves out spin–orbit coupling, which in r²SCAN+rVV10 narrows the host's gap by 0.10 eV (14%).", "The host was relaxed with its symmetry kept. On a coarser k-mesh that both codes took, VASP's gap with the supercell's PAW files differs from our DFT code's in HSE06 by −0.013 eV (−1.3%), and in DD-RSH-CAM by −0.074 eV (−6.4%). The conduction-band bottom is set by our DFT code's gap, so depths below it from VASP's cells would change by as much against VASP's own.", "DD-RSH-CAM's share of exact exchange comes from the electronic permittivity in r²SCAN, and wasn't made self-consistent. Fitted to the screening in the random-phase approximation on r²SCAN's bands, its inverse range is 1.17 Å⁻¹.", "The search can still miss a lower structure. In 91 settled defects of a random sample, twelve further random starting structures at each charge that they held lowered the least energy at some Fermi level by over 0.1 eV in 11, in r²SCAN's first supercell. The median of those falls was 0.4 eV (17% of the gap), and the largest 1.9 eV. Counting unstable charges too, 27 of 424 states fell by over 0.1 eV. This record's values include no such further random structures.", "To scale any error here, 0.1 eV is 9.6% of this crystal's gap in HSE06. The tests and other runs of ours that the methods' notes cite mostly used earlier builds of the programs."], "on r²SCAN+rVV10": ["Aligned by the mean electrostatic potential, HSE06's valence-band top lies 0.17 eV below r²SCAN+rVV10's, and its conduction-band bottom 0.13 eV above r²SCAN+rVV10's, whose gap is 0.74 eV with the supercell's settings. Unless it is said below, a deep level stays put while those edges move, so its depth changes by that edge's shift.", "With r²SCAN+rVV10, VASP also relaxed the states that are stable or nearly so in a larger supercell, of 96 atoms whose images lie 14.6 Å apart, and corrected them likewise. That changed their energies by 0.00 eV at 0. In that cell they and the perfect crystal were last relaxed with four k-points in place of one, which by itself changed their energies by up to 0.01 eV. The results include those changes, while the structures are the first cell's. Any other charge takes the change of the nearest one that was repeated. Counting from the valence-band top, the first cell alone gave no level in the gap.", "The defect is neutral at every Fermi level, with no level in the gap.", "These energies put the crystal 8 meV per atom above its competing phases of other formulas, which is within the functional's error, so it is taken as level with them, which narrows the chemical potentials' range or fixes them.", "With the Fermi level at the valence-band top, the formation energy is 5.01 eV at a charge of −2. By these runs that charge is never stable, and in a larger cell the defect may not keep it.", "The chemical potentials rest on energies at 0 K in r²SCAN+rVV10, by our DFT code, of the elements, the host and any competing phases, each relaxed within its symmetry and searched for lower magnetic states in small cells. Those phases were picked from lists of known and predicted crystals by earlier calculations and learned potentials' estimates, so one may have been missed. Unmeasured cells that seem to be only the host with a little of the guest weren't counted.", "The formation energy depends only on the difference between the two chemical potentials, and other pairs may give the same."], "on HSE06": ["Our DFT code then relaxed the perfect cell and two of the defect's structures in HSE06, on the same lattice but without dispersion forces. The perfect cell's atoms hardly moved. The valence-band top and the gap of 1.04 eV are HSE06's by our DFT code for the crystal's own cell, whose atoms were relaxed likewise, but on a k-mesh and with its symmetry kept. That hardly changed the gap.", "At each structure's end our DFT code searched for a lower electronic state, with the net spin free. The atoms were held in that search, so it can miss a state that is lower only once they have moved. For the states that count it found none more than 0.03 eV lower.", "With r²SCAN+rVV10, VASP also relaxed the states that are stable or nearly so in a larger supercell, of 96 atoms whose images lie 14.6 Å apart, and corrected them likewise. That changed their energies by 0.00 eV at 0. In that cell they and the perfect crystal were last relaxed with four k-points in place of one, which by itself changed their energies by up to 0.01 eV. HSE06 wasn't run in that cell, and its energies at those charges are given the same changes. Any other charge takes the change of the nearest one that was repeated.", "The defect is neutral at every Fermi level, with no level found in the gap. No positive state was found to be stable in the gap. No negative state was found to be stable in the gap.", "Counting from the valence-band top, the study from r²SCAN+rVV10's energies, in the same gap, has no level in the gap.", "The defect's own relaxation in HSE06 gained 0.00 eV at 0 and 0.01 eV at −2."], "on DD-RSH-CAM": ["Our DFT code then relaxed the perfect cell and two of the defect's structures in DD-RSH-CAM, on the same lattice but without dispersion forces. The perfect cell's atoms hardly moved. The valence-band top and the gap of 1.15 eV are DD-RSH-CAM's by our DFT code for the crystal's own cell, whose atoms were relaxed likewise, but on a k-mesh and with its symmetry kept. That hardly changed the gap. DD-RSH-CAM's share of exact exchange falls from 100% at short range to 9% at long range, which is the inverse of the crystal's electronic permittivity, and is half way between at 0.4 Å.", "At each structure's end our DFT code searched for a lower electronic state, with the net spin free. The atoms were held in that search, so it can miss a state that is lower only once they have moved. For the states that count it found none more than 0.03 eV lower.", "With r²SCAN+rVV10, VASP also relaxed the states that are stable or nearly so in a larger supercell, of 96 atoms whose images lie 14.6 Å apart, and corrected them likewise. That changed their energies by 0.00 eV at 0. In that cell they and the perfect crystal were last relaxed with four k-points in place of one, which by itself changed their energies by up to 0.01 eV. DD-RSH-CAM wasn't run in that cell, and its energies at those charges are given the same changes. Any other charge takes the change of the nearest one that was repeated.", "The defect is neutral at every Fermi level, with no level found in the gap. No positive state was found to be stable in the gap. No negative state was found to be stable in the gap.", "Counting from the valence-band top, the study from r²SCAN+rVV10's energies, in HSE06's gap of 1.0 eV, has no level in the gap.", "The defect's own relaxation in DD-RSH-CAM gained 0.00 eV at 0 and 0.01 eV at −2."]}, "run_times": ["HSE06 single point, with a search for lower states, in our DFT code (48 atoms): 138 s on 8 vCPUs (AMD EPYC).", "HSE06 relaxation, with a search for lower states, in our DFT code, 3 runs (48 atoms): 60 to 211 s each on 8 vCPUs (AMD EPYC, Intel Xeon).", "HSE06 band edges of the host in our DFT code (8 atoms): 7 s on 16 vCPUs (AMD EPYC).", "HSE06 relaxation of the host's own cell in our DFT code (8 atoms): 22 s on 8 vCPUs (Intel Xeon).", "HSE06 band edges of the host in our DFT code (8 atoms): 18 s on 8 vCPUs (AMD EPYC).", "DD-RSH-CAM single point, with a search for lower states, in our DFT code (48 atoms): 179 s on 8 vCPUs (AMD EPYC).", "DD-RSH-CAM relaxation, with a search for lower states, in our DFT code, 3 runs (48 atoms): 82 to 504 s each on 8 vCPUs (AMD EPYC, Intel Xeon).", "DD-RSH-CAM band edges of the host in our DFT code (8 atoms): 8 s on 16 vCPUs (AMD EPYC).", "DD-RSH-CAM relaxation of the host's own cell in our DFT code (8 atoms): 57 s on 8 vCPUs (Intel Xeon).", "DD-RSH-CAM band edges of the host in our DFT code (8 atoms): 63 s on 8 vCPUs (Intel Xeon).", "HSE06 single point of a reference in our DFT code, 2 runs (2 atoms): 18 to 28 s each on 8 vCPUs (AMD EPYC).", "r²SCAN+rVV10 single point, with a search for lower states, in our DFT code, 2 runs (48 atoms): 31 to 40 s each on 8 vCPUs (AMD EPYC).", "r²SCAN+rVV10 single point of a reference in our DFT code, 2 runs (2 atoms): 8 to 18 s each on 8 vCPUs (Intel Xeon)."]}